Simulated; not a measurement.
{"formula": "KAlSiO4", "space_group": "P6_3", "property": "Seebeck coefficient against doping and temperature", "of": {"carriers": "electrons"}, "method": {"name": "Boltzmann equation at a constant relaxation time, on HSE06's bands with spin–orbit coupling, as our own script fitted them to its levels and r²SCAN's", "program": "The DFT code and BoltzTraP2 26.3.1", "known_error": "In our only tests with gaps over 1 eV in r²SCAN, on three oxides and TiCoSb, whose gaps reach 2.2 eV, it fell short of all 14 measured coefficients, typically by a third. Our checks add no k-points between the lines that a note describes, so a value can occasionally be off by several times what they show, above all where many bands cross near an edge, as in a supercell."}, "notes": ["Each mass is that of one parabolic band with as many electrons and the same conductivity or Seebeck coefficient.", "The values without an axis are for grains of all orientations side by side.", "While one sign of carrier conducts, the coefficient depends on how the relaxation time changes with energy, and not on its length. The second set of values has scattering in proportion to the density of states, which in doped crystals missed measurements by more, nearly always falling short, and sometimes had the wrong sign.", "The highest power factor is sought among the dopings of 10¹⁷ to 10²¹ per cm³ that give the coefficient the carriers' own sign, and leave the Fermi level within 0.5 eV of the gap.", "Doping only moves the Fermi level in the static crystal's bands, which is crude at 10²¹ per cm³. Phonon drag and polarons are left out, and whether the crystal can be so doped or so heated isn't calculated.", "The remaining notes are on the crystal's structure and ground state.", "The gap in r²SCAN is typically 20 to 30% too narrow, by our tests."], "caution": "Some of these results are doubtful; see the notes after them.", "structure": {"cell": {"a": 5.147, "c": 8.777}, "sites": [["K", "2a", 0, 0, 0], ["Al", "2b", "1/3", "2/3", 0.1929], ["Si", "2b", "1/3", "2/3", 0.8108], ["O", "2b", "1/3", "2/3", 0.9951], ["O", "6c", 0.0149, 0.6239, 0.7527]], "relaxed_in": "r²SCAN", "starting_structure": "a calculated one from the Materials Project"}, "values": {"net_doping_per_cm3": [1e+18, 1e+19, 1e+20, 1e+21], "seebeck_coefficient_microvolt_per_K": {"300 K": [-402, -212, -67, null], "600 K": [-492, -297, -123, null], "900 K": [-545, -348, -165, null]}, "seebeck_coefficient_with_scattering_by_density_of_states_microvolt_per_K": {"300 K": [-357, -171, -44, null], "600 K": [-446, -252, -88, null], "900 K": [-498, -302, -124, null]}, "seebeck_coefficient_by_axis_microvolt_per_K": {"a": {"300 K": [-402, -212, -67, null], "600 K": [-492, -296, -123, null], "900 K": [-545, -348, -164, null]}, "c": {"300 K": [-402, -212, -67, null], "600 K": [-492, -297, -123, null], "900 K": [-546, -349, -165, null]}}, "conductivity_over_relaxation_time_1e18_per_ohm_m_s": {"300 K": [0.057, 0.56, 5.5, null], "600 K": [0.055, 0.55, 5.4, null], "900 K": [0.054, 0.54, 5.3, null]}, "conductivity_over_relaxation_time_by_axis_1e18_per_ohm_m_s": {"a": {"300 K": [0.057, 0.57, 5.5, null], "600 K": [0.056, 0.56, 5.4, null], "900 K": [0.055, 0.55, 5.4, null]}, "c": {"300 K": [0.056, 0.55, 5.4, null], "600 K": [0.055, 0.55, 5.3, null], "900 K": [0.054, 0.54, 5.3, null]}}, "fermi_level_above_the_conduction_band_bottom_eV": {"300 K": [-0.05, 0.01, 0.15, null], "600 K": [-0.17, -0.04, 0.14, null], "900 K": [-0.3, -0.11, 0.12, null]}, "conductivity_mass_in_electron_masses": {"300 K": [0.5, 0.5, 0.51, null], "600 K": [0.51, 0.51, 0.52, null], "900 K": [0.52, 0.52, 0.53, null]}, "seebeck_mass_in_electron_masses": {"300 K": [0.49, 0.49, 0.5, null], "600 K": [0.49, 0.5, 0.5, null], "900 K": [0.5, 0.5, 0.5, null]}, "highest_power_factor_over_relaxation_time_1e10_W_per_m_K2_s": {"300 K": 2.9, "600 K": 8.2, "900 K": 15}, "doping_at_that_power_factor_per_cm3": {"300 K": 3e+19, "600 K": 9e+19, "900 K": 2e+20}, "seebeck_coefficient_at_that_power_factor_microvolt_per_K": {"300 K": -131, "600 K": -132, "900 K": -133}, "gap_of_these_bands_eV": 6.34}, "ground_state": {"method": "r²SCAN", "program": "dft", "energy_above_hull_meV_per_atom": 0, "magnetic_order": "none"}, "notes_on_the_results": {"notes": ["The bands are r²SCAN's, corrected by a fit to HSE06's own levels at 40 k-points. Near the edges the fit misses a point that is left out of it by about 1 meV, on average.", "The bands have a gap of 6.34 eV, against a gap of 5.22 eV in r²SCAN with spin–orbit coupling.", "Within 0.3 eV of their bottom, the conduction bands have minima at Γ (one valley).", "The sums count the calculated bands' states within 1.2 eV of the band edges, with BoltzTraP2's limit on the Fermi function's argument (fd._FD_XMAX) set to 60. For the second set, our script finds the mean squared velocity at each energy in bins of 0.005 meV, on up to eight randomly shifted k-meshes.", "BoltzTraP2 interpolated the bands from 275 k-points that symmetry leaves distinct, and misses further points near the edges by about 2 meV. The crystal's lattice planes lie up to 8.8 Å apart, so each k-point near a band edge was put on a line of 20 across the zone, at right angles to those planes. As a check, the sums were repeated with lines of half as many, and with a Fourier series that is smoother from one line to the next, each time with other random shifts. That changes the given tables of Seebeck coefficients and conductivities by 1% or less, with a coefficient's size taken as at least 86 μV/K and at most 500.", "A null Seebeck coefficient at one doping is where the Fermi level would lie over 0.5 eV beyond the gap, which wasn't calculated."]}, "run_times": {"this_property": ["r²SCAN+SOC single point with band energies, 4 runs (14 atoms, 75 k-points): from 10 s (bands at 8 k-points) to 27 s (bands at 56 k-points) on 16 vCPUs (Intel Xeon), summing to 63 s.", "Gaussian-process model of a hybrid's correction to the bands, 3 runs: 1 to 2 s each on 4 vCPUs (AMD EPYC), summing to 4 s.", "HSE06+SOC single point with band energies, 2 runs (14 atoms, 32 k-points, light settings): 5.2 min (bands at 14 k-points) and 6.2 min (bands at 18 k-points) on 16 vCPUs (Intel Xeon).", "r²SCAN+SOC single point with band energies, 2 runs (14 atoms, 75 k-points, bands at 107 k-points): 35 to 82 s each on 16 vCPUs (Intel Xeon).", "BoltzTraP2, band interpolation and Boltzmann transport, 3 runs (14 atoms, 16 bands): from 36 s (275 irreducible k-points) to 46 s (185 irreducible k-points) on 4 vCPUs (AMD EPYC), summing to 2.0 min.", "BoltzTraP2, band interpolation and search for valleys (14 atoms, 16 bands, 67 irreducible k-points): 4 s on 4 vCPUs (AMD EPYC).", "Together these used 4.0 vCPU-hours."]}}